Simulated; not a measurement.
{"formula": "CH14CoN11O7", "space_group": "I4_1md", "property": "Bader charges", "method": {"name": "r²SCAN+rVV10, with Bader's analysis of the density", "program": "our DFT code", "known_error": "In our tests on over 100 crystals, our DFT code's and VASP's mean charges of an element differed by 0.01 e in the median, and by about 0.3 e at most, in perchlorates, where our DFT code's match a calculation with all the electrons."}, "notes": ["Sites are numbered by element in the order of the structure's list, and are given only where an element's atoms differ by 0.05 e or more.", "A Bader charge is not an oxidation state: in a salt it's usually smaller, and in an alloy it also counts how the atoms share the space.", "Our own script averages the atoms' charges, and gives any maximum of the density on a bond between two like atoms of a non-metal or metalloid to those atoms.", "The remaining notes are on the crystal's structure and ground state.", "In a crystal of molecules, the gap in r²SCAN+rVV10 was typically 35 to 45% narrower than by G₀W₀ in our tests."], "structure": {"cell": {"a": 7.778, "c": 18.923}, "sites": [["Co", "4a", 0, 0, -0.0004], ["C", "4a", 0, 0, 0.4471], ["O", "4a", 0, 0, 0.7049], ["O", "8b", 0, 0.3601, 0.8029], ["O", "8b", 0, 0.362, 0.116], ["O", "8b", 0, 0.3624, 0.3841], ["N", "4a", 0, 0, 0.1014], ["N", "4a", 0, 0, 0.5228], ["N", "4a", 0, 0, 0.8982], ["N", "8b", 0, 0.357, 0.6585], ["N", "8b", 0, 0.4143, 0.5928], ["N", "16c", 0.1732, 0.3196, 0.249], ["H", "8b", 0, 0.1004, 0.6742], ["H", "16c", 0.1332, 0.2954, 0.0019], ["H", "16c", 0.157, 0.2375, 0.2905], ["H", "16c", 0.1634, 0.2481, 0.2039]], "relaxed_in": "r²SCAN+rVV10", "starting_structure": "a measured one from the Crystallography Open Database"}, "values": {"mean_charges_e": {"Co": 1.29, "C": 1.42, "O": -0.64, "N": -0.44, "H": 0.47}, "charges_of_unlike_sites_e": {"O1": -1.24, "O2": -0.47, "O3": -0.56, "O4": -0.58, "N1": 0.47, "N2": 0.34, "N3": 0.46, "N4": -0.68, "N5": -0.15, "N6": -1.12, "H1": 0.61, "H2": 0.46, "H3": 0.45, "H4": 0.44}, "mean_basin_volumes_Å3": {"Co": 7.6, "C": 6.0, "O": 15.3, "N": 11.4, "H": 2.8}}, "ground_state": {"method": "r²SCAN+rVV10", "program": "our DFT code", "energy_above_hull_meV_per_atom": 305, "magnetic_order": "none"}, "run_times": {"this_property": ["Our DFT code, r²SCAN+rVV10 single point with Bader charges (68 atoms, 75 k-points): 45 s on 16 vCPUs (Intel Xeon)."]}}